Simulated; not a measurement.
{"formula": "Nb14VGa", "space_group": "P4/mmm", "property": "electric field gradients and quadrupole couplings", "method": {"name": "r²SCAN", "program": "dft", "known_error": "In our tests on 74 crystals, none a known magnet or with a U, 83 quadrupole couplings lay typically 10% from the measured ones, but small ones can be far off, and in four salts with nearly degenerate d orbitals Fe's Mössbauer splittings were mostly 1.6 to 3 times too large."}, "notes": ["The gradients are for atoms at rest. Vzz is the tensor's principal value of largest size. A coupling is the size of eQVzz/h, for the isotope's tabulated quadrupole moment Q (Stone, IAEA, INDC(NDS)-0833, 2021). A site's number counts its element's sites in the structure's order.", "The gradients are those of the magnetic state, whose order, uneven filling of the orbitals or slight distortion can give a site a gradient or an asymmetry that the structure's symmetry forbids. Where it makes a site's atoms differ, the largest is given. An NQR line leaves out the hyperfine field of that order, which would split it."], "caution": "Some of these results are doubtful; see the notes after them.", "values": {"sites": {"Nb1": {"Vzz_1e21_V_per_m2": null}, "Nb2": {"Vzz_1e21_V_per_m2": 8.3, "asymmetry": 0.0, "isotope": "93Nb", "quadrupole_coupling_size_MHz": 64.2, "highest_NQR_line_MHz": 10.7}, "Nb3": {"Vzz_1e21_V_per_m2": 8.66, "asymmetry": 0.12, "isotope": "93Nb", "quadrupole_coupling_size_MHz": 67.0, "highest_NQR_line_MHz": 11.2}, "Nb4": {"Vzz_1e21_V_per_m2": -1.21, "asymmetry": 0.51, "isotope": "93Nb", "quadrupole_coupling_size_MHz": 9.38, "highest_NQR_line_MHz": 1.53}, "Nb5": {"Vzz_1e21_V_per_m2": 2.32, "asymmetry": 0.04, "isotope": "93Nb", "quadrupole_coupling_size_MHz": 17.9, "highest_NQR_line_MHz": 2.99}, "V": {"Vzz_1e21_V_per_m2": 0.22, "asymmetry": 0.0, "isotope": "51V", "quadrupole_coupling_size_MHz": 0.278, "highest_NQR_line_MHz": 0.059}, "Ga": {"Vzz_1e21_V_per_m2": -0.32, "asymmetry": 0.0, "Vzz_axis": "along c", "isotope": "69Ga", "quadrupole_coupling_size_MHz": 1.31, "highest_NQR_line_MHz": 0.654}}}, "structure": {"cell": {"a": 6.567, "c": 6.544}, "sites": [["Nb", "1a", 0, 0, 0], ["Nb", "1c", 0.5, 0.5, 0], ["Nb", "2e", 0, 0.5, 0.5], ["Nb", "2f", 0, 0.5, 0], ["Nb", "8r", 0.2466, 0.2466, 0.25], ["V", "1b", 0, 0, 0.5], ["Ga", "1d", 0.5, 0.5, 0.5]], "relaxed_in": "r²SCAN", "starting_structure": "a calculated one from the Alexandria database"}, "ground_state": {"method": "r²SCAN", "program": "dft", "energy_above_hull_meV_per_atom": 48, "magnetic_order": "antiferromagnetic"}, "notes_on_the_results": {"notes": ["In 10²¹ V/m², Vzz comes out as −0.1 (asymmetry 0.00) at Nb1. That isn't given as a value, since it changes much with the k-points.", "At Ga, a coarser mesh of k-points changes the gradient by 14%.", "By Löwdin's projections, Ga's p orbital along the axis of Vzz holds 0.86 electrons, and the two across it 0.85 each on average. These counts move charge from anions to cations, so they compare only between sites with like neighbours, and to about 0.03 electron. In our tests an imbalance of under 0.2 electron followed the gradient poorly.", "At Nb2, Nb3, Nb4, Nb5 and V, a coarser mesh of k-points may change the gradient by up to a quarter, or by 0.04 × 10²¹ V/m² where it is small.", "The remaining notes are on the crystal's structure and ground state.", "Only some starts reach its moments, and DFT often gives such a metal moments that the real one lacks, so this one's may not be real."]}, "run_times": {"this_property": ["r²SCAN single point with electric field gradients, 2 runs (32 atoms, spin-polarised): 75 s (192 k-points) and 76 s (5×5×5 k-mesh) on 16 vCPUs (AMD EPYC).", "r²SCAN single point (32 atoms, 7×7×7 k-mesh, spin-polarised): 2.5 min on 16 vCPUs (AMD EPYC).", "Together these used 80 vCPU-minutes."]}}